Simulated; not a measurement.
{"formula": "Al2SnTe", "space_group": "I-42d", "property": "orbital make-up of the electronic states", "method": {"name": "r²SCAN+rVV10, with Löwdin's projections of the states", "program": "our DFT code", "known_error": "In our tests on 61 crystals, our DFT code and VASP agreed within 0.05 eV on a centre and 1 point on a share nine times in ten, but another choice of orbitals often changes a share by 10 to 60% of itself, and typically moves a centre by 0.1 eV, or by 0.3 for an early metal's d and 0.7 for a metal's p."}, "notes": ["Our DFT code projects the states on free atoms' orbitals, made orthogonal by Löwdin's method, and our own script averages over energy, so counts and shares are approximate.", "A shell's centre is the mean energy of the middle 80% of its filled states, over all its element's atoms, and its marks are the means around their 10% and 90% points. Its count includes its share of the bonds, so a formally empty shell has one too.", "Energies are from the valence-band top, and states are counted down to −17 eV. A shell may have gaps between its marks, so its centre is a mean and needn't be a level. Weight in a distant band can pull a mark far out, and the centre too.", "The shares of the highest filled and the lowest empty state are means over any states that are degenerate with them. Those within 0.3 eV can differ, since a flatter band nearby can outweigh that state.", "The rest of the states lies in shells that aren't named, such as most elements' outer s, or in no orbital, as between the atoms.", "These states are calculated without spin–orbit coupling, which would split Sn 5p and Te 5p.", "The remaining notes are on the crystal's structure and ground state.", "The gap in r²SCAN+rVV10 is typically 20 to 30% too narrow, by our tests.", "With spin–orbit coupling a gap in r²SCAN+rVV10 is usually too narrow, so it needn't be nearer the real one than the gap without."], "structure": {"cell": {"a": 6.21, "c": 12.451}, "sites": [["Al", "8d", 0.2336, 0.25, 0.125], ["Sn", "4a", 0, 0, 0], ["Te", "4b", 0, 0, 0.5]], "relaxed_in": "r²SCAN+rVV10", "starting_structure": "a calculated one from the Alexandria database"}, "values": {"filled_shells": {"Al 3p": {"electrons_per_atom": 1.9, "centre_eV": null, "lower_mark_eV": null, "upper_mark_eV": -0.6}, "Sn 5s": {"electrons_per_atom": 1.2, "centre_eV": -7.31, "lower_mark_eV": -8.3, "upper_mark_eV": -4.0}, "Sn 5p": {"electrons_per_atom": 3.0, "centre_eV": -1.89, "lower_mark_eV": -5.2, "upper_mark_eV": -0.4}, "Te 5s": {"electrons_per_atom": 1.6, "centre_eV": -12.04, "lower_mark_eV": -12.3, "upper_mark_eV": -9.1}, "Te 5p": {"electrons_per_atom": 4.3, "centre_eV": -3.61, "lower_mark_eV": -5.5, "upper_mark_eV": -1.4}}, "shares_within_0.3_eV_of_the_valence_band_top_percent": {"Sn 5p": 48, "Al 3p": 28, "Te 5p": 20, "the rest": 4}, "shares_within_0.3_eV_of_the_conduction_band_bottom_percent": {"Al 3p": 50, "Te 5s": 8, "Sn 5p": 7, "Sn 5s": 5, "Te 5p": 5, "the rest": 25}, "shares_of_the_highest_filled_state_percent": {"Sn 5p": 44, "Te 5p": 27, "Al 3p": 26, "the rest": 2}, "shares_of_the_lowest_empty_state_percent": {"Al 3p": 54, "Te 5s": 8, "Sn 5p": 6, "Sn 5s": 6, "Te 5p": 4, "the rest": 22}}, "ground_state": {"method": "r²SCAN+rVV10", "program": "our DFT code", "energy_above_hull_meV_per_atom": 82, "magnetic_order": "none"}, "notes_on_the_results": {"notes": ["Part of Al 3p lies far down, among the s bands, which pull its lower mark down to −9.8 eV, and can pull its centre too, which comes out at −3.37 eV, so neither is given as a value."]}, "run_times": {"this_property": ["Our DFT code, r²SCAN+rVV10 single point with density of states (8 atoms, 5×5×5 k-mesh, 10×10×10 k-mesh for the density of states): 20 s on 16 vCPUs (AMD EPYC)."]}}